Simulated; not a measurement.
{"formula": "C9H13F6N2O2PRu", "space_group": "P1", "property": "orbital make-up of the electronic states", "method": {"name": "r²SCAN+rVV10, with Löwdin's projections of the states", "program": "our DFT code", "known_error": "In our tests on 61 crystals, our DFT code and VASP agreed within 0.05 eV on a centre and 1 point on a share nine times in ten, but another choice of orbitals often changes a share by 10 to 60% of itself, and typically moves a centre by 0.1 eV, or by 0.3 for an early metal's d and 0.7 for a metal's p."}, "notes": ["Our DFT code projects the states on free atoms' orbitals, made orthogonal by Löwdin's method, and our own script averages over energy, so counts and shares are approximate.", "A shell's centre is the mean energy of the middle 80% of its filled states, over all its element's atoms, and its marks are the means around their 10% and 90% points. Its count includes its share of the bonds, so a formally empty shell has one too.", "Energies are from the valence-band top, and states are counted down to −12 eV. A shell may have gaps between its marks, so its centre is a mean and needn't be a level. Weight in a distant band can pull a mark far out, and the centre too.", "The shares of the highest filled and the lowest empty state are means over any states that are degenerate with them. Those within 0.3 eV can differ, since a flatter band nearby can outweigh that state.", "The rest of the states lies in shells that aren't named, such as most elements' outer s, or in no orbital, as between the atoms. Most metals' empty p shells aren't projected on, so their neighbours' counts and shares take in part of that weight.", "The remaining notes are on the crystal's structure and ground state.", "In a crystal of molecules, the gap in r²SCAN+rVV10 was typically 35 to 45% narrower than by G₀W₀ in our tests."], "caution": "Some of these results are doubtful; see the notes after them.", "structure": {"cell": {"a": 6.266, "b": 9.165, "c": 11.614, "alpha": 99.1, "beta": 103.52, "gamma": 95.35}, "sites": [["N", "1a", -0.0075, -0.0011, 0.0054], ["N", "1a", 0.0319, 0.7561, 0.8526], ["N", "1a", 0.6157, 0.4923, 0.2863], ["N", "1a", 0.7361, 0.2767, 0.139], ["H", "1a", 0.0411, 0.1096, 0.0432], ["H", "1a", 0.1196, 0.949, 0.5877], ["H", "1a", 0.1627, 0.7275, 0.8203], ["H", "1a", 0.1625, 0.2631, 0.36], ["H", "1a", 0.2162, 0.2022, 0.7204], ["H", "1a", 0.1934, 0.6713, 1.0061], ["H", "1a", 0.1996, 0.914, 0.1485], ["H", "1a", 0.4255, 0.5601, 0.1291], ["H", "1a", 0.463, 0.1566, 0.485], ["H", "1a", 0.5225, 0.5369, 0.3403], ["H", "1a", 0.5185, 0.8825, 0.7071], ["H", "1a", 0.5615, 0.3678, -0.0088], ["H", "1a", 0.6148, 0.1344, 0.836], ["H", "1a", 0.6553, 0.1757, 0.0905], ["H", "1a", 0.7024, 0.3996, 0.5689], ["H", "1a", 0.5721, 0.9653, 0.3372], ["H", "1a", 0.7532, 0.5678, 0.3003], ["H", "1a", 0.7857, 0.4883, 0.0944], ["H", "1a", 0.7767, 0.7884, 0.587], ["H", "1a", 0.8423, 0.9658, 0.0212], ["H", "1a", 0.8978, 0.2802, 0.135], ["H", "1a", 0.9611, 0.3003, 0.8385], ["H", "1a", 0.8986, 0.6817, 0.8041], ["H", "1a", 0.9207, 0.7118, 0.0028], ["H", "1a", 0.9205, 0.0165, 0.2776], ["H", "1a", 1.0523, 0.4539, 0.5042], ["Ru", "1a", 0.687, 0.2767, 0.3145], ["Ru", "1a", 0.9951, 0.9783, 0.8222], ["C", "1a", 0.0055, -0.0071, 0.6367], ["C", "1a", 0.0196, 0.2361, 0.3939], ["C", "1a", 0.0577, 0.1371, 0.7104], ["C", "1a", 0.0762, 0.7491, 0.9827], ["C", "1a", 0.1639, 0.9073, 0.0514], ["C", "1a", 0.3062, 0.336, 0.1438], ["C", "1a", 0.3715, 0.9618, 0.0144], ["C", "1a", 0.4905, 0.4623, 0.1584], ["C", "1a", 0.6213, 0.1763, 0.4638], ["C", "1a", 0.6473, 0.4024, 0.0861], ["C", "1a", 0.6621, 0.9554, 0.7037], ["C", "1a", 0.7179, 0.0999, 0.7763], ["C", "1a", 0.6836, 0.0666, 0.3804], ["C", "1a", 0.7567, 0.3139, 0.5113], ["C", "1a", 0.8093, 0.9025, 0.6353], ["C", "1a", 0.9137, 0.1933, 0.7785], ["C", "1a", 0.8819, 0.0962, 0.3464], ["C", "1a", 0.9562, 0.3445, 0.4749], ["P", "1a", 0.1829, 0.721, 0.3562], ["P", "1a", 0.4623, 0.5357, 0.7592], ["O", "1a", 0.1289, 0.3239, 0.0668], ["O", "1a", 0.3311, 0.0114, 0.9146], ["O", "1a", 0.3555, 0.2394, 0.2118], ["O", "1a", 0.5596, 0.9559, 0.075], ["F", "1a", 0.0225, 0.6973, 0.4443], ["F", "1a", 0.1294, 0.5435, 0.2983], ["F", "1a", 0.2364, 0.8965, 0.4126], ["F", "1a", 0.2538, 0.6011, 0.6834], ["F", "1a", 0.3076, 0.4676, 0.8364], ["F", "1a", 0.3411, 0.7435, 0.2667], ["F", "1a", 0.3912, 0.6878, 0.4553], ["F", "1a", 0.4036, 0.3825, 0.6615], ["F", "1a", 0.5223, 0.6907, 0.8569], ["F", "1a", 0.6186, 0.605, 0.682], ["F", "1a", 0.6743, 0.474, 0.8351], ["F", "1a", 0.9722, 0.7498, 0.2549]], "relaxed_in": "r²SCAN+rVV10", "starting_structure": "a measured one from the Crystallography Open Database"}, "values": {"filled_shells": {"N 2p": {"electrons_per_atom": 4.0, "centre_eV": -6.01, "lower_mark_eV": -9.0, "upper_mark_eV": -2.6}, "H 1s": {"electrons_per_atom": 0.6, "centre_eV": -6.41, "lower_mark_eV": -10.1, "upper_mark_eV": -3.3}, "Ru 4d": {"electrons_per_atom": 6.6, "centre_eV": -1.27, "lower_mark_eV": -5.5, "upper_mark_eV": -0.1}, "C 2p": {"electrons_per_atom": 2.8, "centre_eV": -5.47, "lower_mark_eV": -9.7, "upper_mark_eV": -2.3}, "P 3p": {"electrons_per_atom": 0.8, "centre_eV": -8.51, "lower_mark_eV": -8.7, "upper_mark_eV": -8.3}, "O 2p": {"electrons_per_atom": 4.7, "centre_eV": -3.76, "lower_mark_eV": -7.8, "upper_mark_eV": -1.1}, "F 2p": {"electrons_per_atom": 5.6, "centre_eV": -5.41, "lower_mark_eV": -8.7, "upper_mark_eV": -3.4}}, "shares_within_0.3_eV_of_the_valence_band_top_percent": {"Ru 4d": 67, "C 2p": 16, "O 2p": 9, "N 2p": 4, "H 1s": 2, "the rest": 2}, "shares_within_0.3_eV_of_the_conduction_band_bottom_percent": {"Ru 4d": 51, "C 2p": 29, "O 2p": 6, "N 2p": 5, "H 1s": 1, "the rest": 7}, "shares_of_the_highest_filled_state_percent": {"Ru 4d": 58, "C 2p": 21, "O 2p": 13, "N 2p": 5, "H 1s": 1, "the rest": 2}, "shares_of_the_lowest_empty_state_percent": {"Ru 4d": 50, "C 2p": 29, "O 2p": 7, "N 2p": 4, "H 1s": 2, "the rest": 7}}, "ground_state": {"method": "r²SCAN+rVV10", "program": "our DFT code", "energy_above_hull_meV_per_atom": 150, "magnetic_order": "none"}, "notes_on_the_results": {"notes": ["What a shell has below the lowest energy that is counted, as in the 2s bands of N, O and F, is left out, so its count can be short. That limit may run through a band here, so the marks and centres of H 1s may depend on it.", "The remaining notes are on the crystal's structure and ground state.", "The crystal's relaxation moved far from the starting structure.", "Its volume ends 6% smaller than in the measured structure from which it began. The calculation leaves out thermal and zero-point expansion."]}, "run_times": {"this_property": ["Our DFT code, r²SCAN+rVV10 single point with density of states (68 atoms, 36 k-points, 315-point k-mesh for the density of states): 4.9 min on 16 vCPUs (AMD EPYC)."]}}